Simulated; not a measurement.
{"formula": "KAgPuBr5", "space_group": "C2/c", "property": "effective masses", "method": {"name": "r²SCAN+rVV10 without spin–orbit coupling or phonons, as the bare bands' conductivity masses, averaged over each edge's carriers at 300 K", "program": "The DFT code and BoltzTraP2 26.3.1"}, "notes": ["A carrier's mass is the harmonic mean over directions.", "The distance to the next band is the least at one k-point, among the states within 0.1 eV of the edge.", "A density-of-states mass is that of one band with both spins which would hold as many carriers.", "The moments are held in their order, which a real crystal may have lost at 300 K. Another order, even of nearly the same energy, can halve or double a heavy mass.", "Values are capped at 50 mₑ. A heavier mass is only rough, and the interpolation's noise can make it far too light.", "In reality an actinide's 5f bands are much changed by spin–orbit coupling and by correlation, which are left out, so the figures for any edge that is made of them are only a rough guide.", "Coordinates of k are in the reciprocal axes of the conventional cell.", "The remaining notes are on the crystal's structure and ground state.", "A partly filled 5f shell has several states in r²SCAN, and a calculation can end in one that is up to 0.1 eV per atom above the lowest, with another gap and another ranking of the magnetic orders.", "r²SCAN puts the filled 5f levels of plutonium too high and the empty ones too low, so the real gap may be much wider than r²SCAN's, as it was by 1.5 to 2 eV in our tests of three dioxides.", "With spin–orbit coupling a gap in r²SCAN+rVV10 is usually too narrow, so it needn't be nearer the real one than the gap without.", "r²SCAN+rVV10 can choose the wrong magnetic order, or give one to a crystal that really has none."], "caution": "Some of these results are doubtful; see the notes after them.", "values": {"electron_mass_mₑ": 16, "electron_masses_by_direction_mₑ": {"along c": 6.3, "along b": "over 50", "normal to the bc plane": "over 50"}, "electron_density_of_states_mass_mₑ": 10, "effective_density_of_conduction_states_at_300_K_per_cm3": 7.9e+20, "conduction_bottom_at": "near k = (0.35, 0, −0.08)", "distance_to_the_next_conduction_band_of_its_spin_eV": 0.0, "distance_to_the_conduction_bottom_of_the_other_spin_eV": 1.66, "hole_mass_mₑ": "over 50", "hole_masses_by_direction_mₑ": {"along c": "over 50", "normal to the bc plane": "over 50", "along b": "over 50"}, "hole_density_of_states_mass_mₑ": 20, "effective_density_of_valence_states_at_300_K_per_cm3": 2.2e+21, "valence_top_at": "Γ", "distance_to_the_next_valence_band_of_its_spin_eV": 0.0, "distance_to_the_valence_top_of_the_other_spin_eV": 1.09}, "structure": {"cell": {"a": 9.042, "b": 12.508, "c": 10.29, "beta": 109.75}, "sites": [["K", "4e", 0, 0.3728, 0.25], ["Ag", "4e", 0, 0.675, 0.25], ["Pu", "4a", 0, 0, 0], ["Br", "4e", 0, 0.1055, 0.25], ["Br", "8f", 0.1389, 0.1968, 0.6188], ["Br", "8f", 0.1858, 0.4322, 0.9709]], "relaxed_in": "r²SCAN+rVV10", "starting_structure": "a calculated one from the Alexandria database"}, "ground_state": {"method": "r²SCAN+rVV10", "program": "dft", "energy_above_hull_meV_per_atom": 72, "magnetic_order": "ferromagnetic", "kind_of_order_is_decided_in_this_method": false}, "notes_on_the_results": {"notes": ["The conduction band comes within 0.02 eV of its bottom at Γ too.", "Electrons, whose edge lies at a point near k = (0.35, 0, −0.08): 6.35 mₑ along c, 58 along b and 98 normal to the bc plane, with a harmonic mean of 16.2. Their band comes within 0.02 eV of that edge at Γ, where the gap counts as direct. Their density-of-states mass, that of one band with both spins which would hold as many carriers as all their valleys do, is 9.99 mₑ. At the edge's own wavevector, the next band of its spin lies 0.14 eV higher. Among the states within 0.1 eV of the edge, that vertical distance falls to zero. The other spin's edge lies about 1.66 eV higher.", "Holes, whose edge lies at Γ: 150 mₑ along c, 2500 normal to the bc plane and 4800 along b, with a harmonic mean of 410. Their density-of-states mass, that of one band with both spins which would hold as many carriers as all their valleys do, is 19.8 mₑ. At the edge's own wavevector, the next band of its spin lies 0.02 eV lower. Among the states within 0.1 eV of the edge, that vertical distance falls to zero. The other spin's edge lies about 1.09 eV lower.", "The gap of these bands, 0.95 eV, is well under HSE06's, 3.19, so their edges may be other states than the real ones, or have other shapes.", "The remaining notes are on the crystal's structure and ground state.", "The ground state's moments on plutonium are the spins alone, without the orbital moments that spin–orbit coupling brings. The real moments on plutonium, and their order, may be quite different, or they may vanish.", "The magnetic order is undecided, since the lowest states are too close to rank with confidence."], "on_the_method": {"known_error": "We have no test on magnets or on bands as narrow as its electrons' and holes', whose masses depend strongly on the functional, and whose real carriers often hop as small polarons."}}, "run_times": {"this_property": ["r²SCAN+rVV10 single point with band energies, 6 runs (16 atoms, 96 k-points, spin-polarised): from 1.9 min (bands at 320 k-points) to 5.0 min (bands at 186 k-points) on 16 vCPUs, summing to 23 min.", "BoltzTraP2, band interpolation and Boltzmann transport (16 atoms, 10 bands, 245 irreducible k-points): 6 s on 4 vCPUs (AMD EPYC).", "Together these used 6.1 vCPU-hours."]}}